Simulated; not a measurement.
{"reaction": "[Cu(C₂H₃O₂)₂(H₂O)₃] + C₂H₃O₂⁻ ⇌ [Cu(C₂H₃O₂)₃(H₂O)₂]⁻ + H₂O", "what": "Binding of C₂H₃O₂⁻, to give Cu(II) with 3 × acetate, at a net charge of −1", "ligand": {"name": "acetate", "as_a_neutral_molecule": "C₂H₄O₂", "SMILES_without_its_movable_protons,_and_with_its_donors_numbered": "[O-:1]C(C)=[O:2]"}, "about": "An equilibrium in water at 25 °C and infinite dilution, of the sort that decides what wet etches, cleans and polishes dissolve and keep in solution. A complex here has one central atom, and is given in its lowest form found, with whatever number of bound waters that has. Ions and ligands are crossed to fill series, so many of these species would really precipitate, polymerise or react further, or form too slowly to be seen, and none of that is considered.", "series": ["Binding of C₂H₃O₂⁻, to give M(II) with 3 × acetate, at a net charge of −1", "Binding of L, with a charge of −1, to give Cu(II) with 3 × L, at a net charge of −1", "Binding of C₂H₃O₂⁻, to give Cu(II) with n × acetate, at a net charge of +2 − n"], "method": {"solvent": "There are two models of the water, both inside a continuum. The fuller one gives each solute 12 explicit outer waters, beyond any that are bound to its centre. The other has no outer waters. The continuum has no hydrogen bonds, and hydrates small or highly charged ions too weakly, so without outer waters a reaction that neutralises charge is often too favourable by many powers of ten.", "structures": "The learned potential OrbMol-v2, with a cheap continuum and corrections from DFT, searched the number of bound waters, the donors, the protons' places, the shape and the conformation. The lowest forms were then relaxed in B3LYP-D4 by PySCF, in C-PCM water with SMD's radii, with def2-SVP on H to F, def2-TZVP on heavier atoms (less the main groups' f functions), and diffuse functions on N, chalcogens and halogens. They were ranked by their free energy in ωB97M-V, the main method, less 8 kJ/mol for each bound water, which is our estimate of its gain from outer waters. The lowest was given outer waters, as were any close second and any likely form with one or two more bound waters, which may last only among outer ones. The lowest of those was then taken, by that method and the potential's vibrations, or by DFT's own where those were in doubt. It's used in every method. The model with no outer waters uses the form from which that cluster was begun, which needn't be its own lowest. Except under its clusters, a species is described below as it is with no outer waters.", "outer_waters": "The learned potential searched about 250 arrangements of the outer waters on that form, and B3LYP-D4 relaxed the whole of the likeliest cluster in which the solute keeps its protons and ligands. Its vibrations are from one-sided differences of DFT's forces, less the potential's estimate of their anharmonic error. A solute X has the chemical potential of X(H₂O)₁₂, less that of (H₂O)₁₂ at a twelfth of the liquid's concentration. One minimum so stands for the liquid's many arrangements. Bound waters may come off as it relaxes, which leaves more than 12 outer ones, and those further ones are subtracted at water's own chemical potential. The solute's conformation isn't searched again among the waters, so it may keep an inner hydrogen bond that they would really open. A free ligand, or an ion with only water's ligands, usually has the mean of two or three independent searches. Any CCSD(T) value with outer waters is ωB97M-V's, plus what CCSD(T) changes in the reaction without them, in which each proton is for this counted as H₃O⁺ less H₂O. There is none if a species has another form among the waters.", "free_energies": "All methods share the terms for nuclear motion: a rigid rotor with B3LYP-D4's unscaled harmonic vibrations, from differences of its forces, with Grimme's free-rotor entropy for modes under about 100 cm⁻¹. Small imaginary wavenumbers, which waters' nearly free turns often give, count as real. The terms include the spin's multiplicity and the symmetry number, which for a complex and its clusters is that of its donors on the nearest ideal polyhedron, halved if it's chiral and its ligand isn't. A linear complex has the whole molecule's, if that is larger. Other forms, conformers and orbital degeneracy aren't counted. Solutes are at 1 mol/L, and water is the pure liquid.", "stand_ins": "So it searched again, with a closed-shell element standing in for the centre, for the forms and outer waters of [Cu(C₂H₃O₂)₃(H₂O)₂]⁻. DFT relaxed both results with the real element, and the second was taken if it was clearly lower or a new form.", "energies": "Final energies are single points by PySCF, in the def2-TZVPD basis with density fitting, in SMD's continuum of water at 25 °C, with SMD18's radii for Br and I and at least 2 Å for each metal. Elements past Kr have def2's scalar-relativistic core potentials, and there is no other relativity, no spin–orbit coupling and no counterpoise correction. The second continuum is C-PCM, with 1.2 times the van der Waals radii (1.32 Å for H, and at least 2.4 Å for metals) and no surface tensions. The values in a vacuum are on the same structures. There most ions with two or more negative charges don't bind their last electrons, which only the basis holds in. Open shells are unrestricted. Several fillings of the centre's open shell were tried where its levels lie close.", "water": "With outer waters, a water molecule's chemical potential is the step from (H₂O)₁₂ to (H₂O)₁₃, by the means of about 16 searches of each. Without them, it's that of one molecule in the continuum, at 55.34 mol/L.", "properties": "Charges, spins and Wiberg's bond orders are of ωB97M-V's orbitals in SMD, in intrinsic atomic orbitals that are built on the free atoms' Hartree–Fock orbitals. The frontier levels are that calculation's too, where the lowest empty one is often a diffuse state, and the dipole is about the centre of mass.", "tests": "Of 464 species that were searched again with twice the starts, 13 came out over 14 kJ/mol lower with outer waters, which is 2.5 powers of ten in a constant, and 13 as much higher. The largest fall was 25 kJ/mol. Of 925 searches of outer waters on ions that had several, 1 ended over 25 kJ/mol above their middle one, or the lower of two. Such a stray is left out, but wouldn't be noticed in a complex with a ligand, which nearly always has only one. In 189 reactions with no outer waters, ωB97M-V/def2-QZVPPD was 2.9 kJ/mol from the main method on average (4.2% of their free energies' mean size). In 189 reactions with no outer waters, ωB97M-V by Psi4 was 0.9 kJ/mol from the main method on average (1.3% of their free energies' mean size).", "runs": "The runs below include those on rival forms, whose warnings needn't apply to the forms that are used."}, "results": [{"model": "with 12 outer waters", "equation": "[Cu(C₂H₃O₂)₂(H₂O)₃] + C₂H₃O₂⁻ ⇌ [Cu(C₂H₃O₂)₃(H₂O)₂]⁻ + H₂O", "known_error": "Against 553 binding constants that were measured, or follow from measured constants, ωB97M-V's values with 12 outer waters were 2.5 powers of ten off on average (50% of their mean size), with a mean error of +1.8. The other methods' average misses were: PBE0-D3(BJ) 3.3, r²SCAN-D4 2.9, CCSD(T) 2.5 (on 131). Between like-charged cases that differ only in the ion or the ligand, the 2741 changes were off by 67% of their measured mean size, and 92% of the 1754 of a power of ten or more had the right sign. Within one oxidation state, the 2708 changes were off by 67% of their measured mean size, and 92% of the 1736 of a power of ten or more had the right sign. The check of ωB97M-V, whose marks were 2 powers of ten, 50% and 85%, was missed. For the 270 with a ligand that we class, like this one, as binding by one donor, the mean error was +0.3, with a standard deviation of 1.9. For the 16 with this case's charges, the mean error was −0.1, with a standard deviation of 2.0. For the 59 with this ion, the mean error was +2.8, with a standard deviation of 2.0. For the 17 with this ligand, the mean error was +0.6, with a standard deviation of 1.3.", "scatter": "Independent searches of one solute's outer waters scatter by about 6 kJ/mol, which here is a standard deviation of about 1.5 in the value.", "log₁₀ K of binding": {"ωB97M-V": 2.6, "PBE0-D3(BJ)": 2.3, "r²SCAN-D4": 2.0}, "agreement": "The 3 methods agree in sign, and span 0.6, or 23% of ωB97M-V's value. They share the structures and the model of the water, whose errors aren't in that spread."}, {"model": "with no outer waters", "equation": "[Cu(C₂H₃O₂)₂(H₂O)₃] + C₂H₃O₂⁻ ⇌ [Cu(C₂H₃O₂)₃(H₂O)₂]⁻ + H₂O", "known_error": "Against 553 binding constants that were measured, or follow from measured constants, ωB97M-V's values with no outer waters were 9.3 powers of ten off on average (185% of their mean size), with a mean error of +9.3. The other methods' average misses were: PBE0-D3(BJ) 10.0, r²SCAN-D4 10.1, LC-ωPBE-D3(BJ) 10.4, CCSD(T) 9.1 (on 188). Between like-charged cases that differ only in the ion or the ligand, the 2741 changes were off by 121% of their measured mean size, and 93% of the 1754 of a power of ten or more had the right sign. Within one oxidation state, the 2708 changes were off by 120% of their measured mean size, and 93% of the 1736 of a power of ten or more had the right sign. The check of ωB97M-V, whose marks were 2 powers of ten, 50% and 85%, was missed. For the 270 with a ligand that we class, like this one, as binding by one donor, the mean error was +6.9, with a standard deviation of 5.1. For the 16 with this case's charges, the mean error was +8.7, with a standard deviation of 4.2. For the 59 with this ion, the mean error was +9.6, with a standard deviation of 5.4. For the 17 with this ligand, the mean error was +5.8, with a standard deviation of 2.4.", "log₁₀ K of binding": {"ωB97M-V": 4.0, "PBE0-D3(BJ)": 3.9, "r²SCAN-D4": 4.8, "LC-ωPBE-D3(BJ)": 3.8}, "agreement": "The 4 methods agree in sign, and span 1.0, or 25% of ωB97M-V's value. They share the structures and the model of the water, whose errors aren't in that spread.", "in_another_continuum": {"ωB97M-V in C-PCM": 6.6}}], "free_energy's_parts_kJ_per_mol": {"ωB97M-V energy in a vacuum": -167.6, "ωB97M-V SMD solvation": 123.7, "B3LYP-D4 nuclear motion, with spin and symmetry": 20.9, "total with no outer waters": -23.0, "ωB97M-V change to the model with outer waters": 8.1, "total with 12 outer waters": -14.9}, "species": [{"species": "[Cu(C₂H₃O₂)₂(H₂O)₃]", "spin": "doublet", "spins_tried": ["doublet"], "ωB97M-V_⟨S²⟩": 0.752, "coordination_number": 5, "shape": "square pyramidal", "opposite_each_other": ["H₂O and H₂O", "carboxyl O of C₂H₃O₂ and carboxyl O of C₂H₃O₂"], "bonds_to_the_centre": [{"donor": "carboxyl O of C₂H₃O₂", "B3LYP-D4_lengths_Å": [1.968, 1.968], "ωB97M-V_bond_orders": [0.23, 0.23]}, {"donor": "H₂O", "B3LYP-D4_lengths_Å": [2.02, 2.025, 2.312], "ωB97M-V_bond_orders": [0.18, 0.18, 0.06]}], "ωB97M-V_charges_e": {"Cu": 1.42, "C₂H₃O₂, on average": -0.72, "H₂O, on average": 0.01}, "ωB97M-V_spin_on_the_centre": 0.76, "most_positive_proton": {"on": "O", "ωB97M-V_charge_e": 0.425, "B3LYP-D4_bond_length_Å": 0.971}, "ωB97M-V_levels_eV": {"highest filled": -10.258, "lowest empty": -0.519}, "ωB97M-V_dipole_D": 3.59, "ωB97M-V_SMD_solvation_energy_kJ_per_mol": -90.4, "B3LYP-D4_zero_point_energy_kJ_per_mol": 459.3, "symmetry_number": 2, "searched": {"relaxations by the learned potential": 440, "constitutions ranked by DFT": 55, "forms that DFT began to relax": 12}, "other_forms": [{"form": "[Cu(C₂H₃O₂)₂(H₂O)₄]", "spin": "doublet", "shape": "octahedral", "donors": {"carboxyl O of C₂H₃O₂": 2, "H₂O": 4}, "free_energy_above_it_with_no_outer_waters_kJ_per_mol": {"ωB97M-V": 8.8, "PBE0-D3(BJ)": 13.6, "r²SCAN-D4": 9.9, "LC-ωPBE-D3(BJ)": 15.6}}, {"form": "[Cu(C₂H₃O₂)₂(H₂O)₂]", "spin": "doublet", "shape": "square pyramidal", "donors": {"carboxyl O of C₂H₃O₂": 3, "H₂O": 2}, "free_energy_above_it_with_no_outer_waters_kJ_per_mol": {"ωB97M-V": -2.6, "PBE0-D3(BJ)": -1.0, "r²SCAN-D4": -1.5, "LC-ωPBE-D3(BJ)": -5.0}}], "forms_compared_with_outer_waters": {"about": "Each is from its own search, and as DFT left it. Their free energies are by ωB97M-V and the learned potential's vibrations, and are unsure by about 10 kJ/mol. ", "forms": [{"form": "[Cu(C₂H₃O₂)₂(H₂O)₃]", "spin": "doublet", "shape": "square pyramidal", "donors": {"carboxyl O of C₂H₃O₂": 2, "H₂O": 3}, "free_energy_kJ_per_mol": 0}, {"form": "[Cu(C₂H₃O₂)₂(H₂O)₄]", "spin": "doublet", "shape": "octahedral", "donors": {"carboxyl O of C₂H₃O₂": 2, "H₂O": 4}, "free_energy_kJ_per_mol": 3}]}, "its_clusters_with_outer_waters": [{"hydrogen_bonds_given_to_the_outer_waters": 4, "hydrogen_bonds_taken_from_them": 6, "ωB97M-V_charge_on_them_e": 0.01, "B3LYP-D4_bonds_to_the_centre_Å": {"carboxyl O of C₂H₃O₂": [2.01, 2.025], "H₂O": [1.973, 1.992, 2.291]}, "ωB97M-V_chemical_potential_less_that_with_no_outer_waters_kJ_per_mol": -7.6}]}, {"species": "C₂H₃O₂⁻", "spin": "singlet", "ωB97M-V_most_negative_donor's_charge_e": -0.8, "ωB97M-V_levels_eV": {"highest filled": -9.431, "lowest empty": 1.207}, "ωB97M-V_dipole_D": 5.56, "ωB97M-V_SMD_solvation_energy_kJ_per_mol": -301.2, "B3LYP-D4_zero_point_energy_kJ_per_mol": 126.5, "symmetry_number": 1, "searched": {"relaxations by the learned potential": 132, "constitutions ranked by DFT": 1, "forms that DFT began to relax": 1}, "its_clusters_with_outer_waters": [{"hydrogen_bonds_given_to_the_outer_waters": 0, "hydrogen_bonds_taken_from_them": 5, "ωB97M-V_charge_on_them_e": -0.38, "ωB97M-V_chemical_potential_less_that_with_no_outer_waters_kJ_per_mol": -10.3}, {"hydrogen_bonds_given_to_the_outer_waters": 0, "hydrogen_bonds_taken_from_them": 6, "ωB97M-V_charge_on_them_e": -0.39, "ωB97M-V_chemical_potential_less_that_with_no_outer_waters_kJ_per_mol": -15.6}, {"hydrogen_bonds_given_to_the_outer_waters": 0, "hydrogen_bonds_taken_from_them": 5, "ωB97M-V_charge_on_them_e": -0.39, "ωB97M-V_chemical_potential_less_that_with_no_outer_waters_kJ_per_mol": -14.6}]}, {"species": "[Cu(C₂H₃O₂)₃(H₂O)₂]⁻", "spin": "doublet", "spins_tried": ["doublet"], "ωB97M-V_⟨S²⟩": 0.752, "coordination_number": 5, "shape": "square pyramidal", "opposite_each_other": ["H₂O and carboxyl O of C₂H₃O₂", "carboxyl O of C₂H₃O₂ and carboxyl O of C₂H₃O₂"], "bonds_to_the_centre": [{"donor": "carboxyl O of C₂H₃O₂", "B3LYP-D4_lengths_Å": [1.987, 1.995, 1.996], "ωB97M-V_bond_orders": [0.22, 0.21, 0.21]}, {"donor": "H₂O", "B3LYP-D4_lengths_Å": [2.006, 2.33], "ωB97M-V_bond_orders": [0.19, 0.06]}], "ωB97M-V_charges_e": {"Cu": 1.39, "C₂H₃O₂, on average": -0.75, "H₂O, on average": -0.07}, "ωB97M-V_spin_on_the_centre": 0.75, "most_positive_proton": {"on": "O", "ωB97M-V_charge_e": 0.409, "B3LYP-D4_bond_length_Å": 0.969}, "ωB97M-V_levels_eV": {"highest filled": -9.845, "lowest empty": -0.226}, "ωB97M-V_dipole_D": 4.05, "ωB97M-V_SMD_solvation_energy_kJ_per_mol": -237.0, "B3LYP-D4_zero_point_energy_kJ_per_mol": 528.2, "symmetry_number": 1, "searched": {"relaxations by the learned potential": 528, "constitutions ranked by DFT": 46, "forms that DFT began to relax": 18}, "other_forms": [{"form": "[Cu(C₂H₃O₂)₃(H₂O)]⁻", "spin": "doublet", "shape": "square pyramidal", "donors": {"carboxyl O of C₂H₃O₂": 4, "H₂O": 1}, "free_energy_above_it_with_no_outer_waters_kJ_per_mol": {"ωB97M-V": -3.2, "PBE0-D3(BJ)": -1.3, "r²SCAN-D4": -1.4, "LC-ωPBE-D3(BJ)": -5.5}}, {"form": "[Cu(C₂H₃O₂)₃]⁻", "spin": "doublet", "shape": "square planar", "donors": {"carboxyl O of C₂H₃O₂": 4}, "free_energy_above_it_with_no_outer_waters_kJ_per_mol": {"ωB97M-V": -5.5, "PBE0-D3(BJ)": -0.7, "r²SCAN-D4": 0.5, "LC-ωPBE-D3(BJ)": -11.0}}], "B3LYP-D4_harmonic_wavenumbers_cm⁻¹": "11 23 29 33 38 45 46 58 73 79 102 112 161 171 176 185 205 214 227 232 263 276 308 375 386 466 512 521 526 612 616 619 666 668 672 717 885 902 930 963 966 1022 1022 1024 1043 1045 1045 1048 1340 1340 1344 1405 1405 1406 1418 1422 1423 1435 1436 1448 1511 1556 1562 1593 1601 3043 3044 3044 3126 3126 3126 3161 3161 3161 3164 3180 3201 3812", "B3LYP-D4_atoms_Å": "Cu 0.000 0.000 0.000; O -1.205 -1.433 0.690; C -0.896 -2.425 1.443; C -2.055 -3.279 1.907; O 0.276 -2.700 1.802; H -1.705 -4.161 2.458; H -2.658 -3.590 1.040; H -2.706 -2.675 2.559; O 1.170 1.570 -0.389; C 2.397 1.741 -0.058; C 2.982 3.095 -0.392; O 3.100 0.874 0.517; H 4.060 3.126 -0.189; H 2.474 3.863 0.214; H 2.790 3.334 -1.449; O -1.479 1.288 0.313; C -2.466 1.532 -0.466; C -3.523 2.467 0.081; O -2.603 1.033 -1.609; H -3.054 3.315 0.602; H -4.185 2.829 -0.716; H -4.125 1.916 0.822; O 1.590 -1.219 0.095; O -0.500 -0.462 -2.229; H 2.305 -0.592 0.398; H 1.326 -1.829 0.842; H 0.097 0.050 -2.795; H -1.324 0.094 -2.146", "forms_compared_with_outer_waters": {"about": "Each is from its own search, and as DFT left it. Their free energies are by ωB97M-V and the learned potential's vibrations, and are unsure by about 10 kJ/mol. ", "forms": [{"form": "[Cu(C₂H₃O₂)₃(H₂O)₂]⁻", "spin": "doublet", "shape": "square pyramidal", "donors": {"carboxyl O of C₂H₃O₂": 3, "H₂O": 2}, "free_energy_kJ_per_mol": 0}, {"form": "[Cu(C₂H₃O₂)₃(H₂O)₃]⁻", "spin": "doublet", "shape": "octahedral", "donors": {"carboxyl O of C₂H₃O₂": 3, "H₂O": 3}, "free_energy_kJ_per_mol": 10}, {"form": "[Cu(C₂H₃O₂)₃(H₂O)]⁻", "spin": "doublet", "shape": "square planar", "donors": {"carboxyl O of C₂H₃O₂": 3, "H₂O": 1}, "free_energy_kJ_per_mol": 11}]}, "its_clusters_with_outer_waters": [{"hydrogen_bonds_given_to_the_outer_waters": 2, "hydrogen_bonds_taken_from_them": 10, "ωB97M-V_charge_on_them_e": -0.37, "B3LYP-D4_bonds_to_the_centre_Å": {"carboxyl O of C₂H₃O₂": [1.973, 1.995, 1.997], "H₂O": [2.018, 2.313]}, "ωB97M-V_chemical_potential_less_that_with_no_outer_waters_kJ_per_mol": -22.1}], "the_first_cluster's_B3LYP-D4_atoms_Å": "Cu 0.000 0.000 0.000; O -1.154 -1.486 0.594; C -1.280 -1.797 1.831; C -2.154 -2.992 2.125; O -0.702 -1.187 2.759; H -1.581 -3.901 1.877; H -3.051 -2.982 1.490; H -2.433 -3.028 3.185; O 1.171 1.560 -0.432; C 2.336 1.782 0.057; C 3.041 3.023 -0.430; O 2.891 1.019 0.888; H 3.983 3.179 0.109; H 2.385 3.898 -0.308; H 3.246 2.916 -1.507; O -1.432 1.315 0.451; C -2.423 1.656 -0.273; C -3.391 2.661 0.297; O -2.633 1.188 -1.427; H -3.590 3.445 -0.449; H -4.345 2.146 0.495; H -3.020 3.106 1.228; O 1.631 -1.187 0.055; O -0.578 -0.399 -2.204; H 2.288 -0.602 0.504; H 1.573 -2.044 0.575; H 0.028 0.005 -2.865; H -1.357 0.202 -2.124; O 0.503 3.084 -2.671; H 0.608 2.620 -1.810; H -0.463 3.115 -2.858; O 2.919 -1.117 4.745; H 2.871 -0.839 5.672; H 2.403 -0.435 4.244; O 2.874 -1.040 -2.516; H 2.415 -1.137 -1.658; H 2.344 -0.378 -3.006; O 1.385 0.548 3.199; H 1.925 0.665 2.387; H 0.670 -0.084 2.946; O 1.026 -3.017 4.013; H 1.742 -2.428 4.348; H 0.311 -2.393 3.767; O -4.183 -1.147 -1.737; H -3.722 -0.294 -1.593; H -3.450 -1.806 -1.737; O -1.911 -2.787 -1.693; H -1.713 -2.534 -0.764; H -1.392 -2.107 -2.173; O -2.215 3.135 -3.330; H -2.508 2.421 -2.720; H -2.328 2.767 -4.219; O -5.331 -1.078 -4.233; H -4.608 -1.159 -4.872; H -4.888 -1.107 -3.348; O 1.528 -3.484 1.365; H 2.357 -3.975 1.265; H 1.410 -3.363 2.344; O 1.246 0.803 -3.903; H 1.098 0.812 -4.860; H 1.029 1.718 -3.576; O -0.407 2.707 2.664; H 0.254 2.037 2.938; H -0.846 2.286 1.894"}], "run_times": ["a search by a learned potential (OrbMol-v2, with a cheap continuum), with single points and forces by B3LYP-D4 in C-PCM water in PySCF, 3 runs (27 to 31 atoms): 868 to 1,102 s each on 16 vCPUs (AMD EPYC).", "relaxation of the likeliest forms by B3LYP-D4 in C-PCM water, in PySCF, 4 runs (24 to 31 atoms): 320 to 2,114 s each on 16 vCPUs (AMD EPYC, Intel Xeon).", "a search by a learned potential (OrbMol-v2, with a cheap continuum), with single points by B3LYP-D4 in C-PCM water in PySCF, 2 runs (3 to 7 atoms): 18 to 34 s each on 8 vCPUs (AMD EPYC, Intel Xeon).", "relaxation of the likeliest forms by B3LYP-D4 in C-PCM water, in PySCF, 2 runs (3 to 7 atoms): 17 to 29 s each on 4 vCPUs (AMD EPYC).", "vibrations by B3LYP-D4 in C-PCM water, in PySCF, 2 runs (3 to 7 atoms): 5 to 31 s each on 4 vCPUs (AMD EPYC).", "def2-TZVPD single points in PySCF, in four functionals in SMD water, and in ωB97M-V also in C-PCM and a vacuum, 9 runs (3 to 24 atoms): 11 to 1,776 s each on 4 vCPUs (AMD EPYC).", "def2-TZVPD single points in PySCF, in four functionals in SMD water, and in ωB97M-V also in C-PCM and a vacuum, 5 runs (25 to 28 atoms): 1,061 to 1,721 s each on 8 vCPUs (AMD EPYC, Intel Xeon).", "vibrations by B3LYP-D4 in C-PCM water, in PySCF, 5 runs (21 to 27 atoms): 632 to 1,150 s each on 16 vCPUs (AMD EPYC).", "a search of outer waters by a learned potential (OrbMol-v2, with a cheap continuum), 8 runs (43 to 67 atoms): 577 to 1,888 s each on 32 vCPUs (AMD EPYC, Intel Xeon).", "relaxation with outer waters by B3LYP-D4 in C-PCM water, in PySCF, 8 runs (60 to 67 atoms): 1,332 to 2,467 s each on 32 vCPUs (AMD EPYC, Intel Xeon).", "def2-TZVPD single points in PySCF, in three functionals in SMD water, 4 runs (60 to 64 atoms): 1,328 to 2,688 s each on 32 vCPUs (AMD EPYC, Intel Xeon).", "vibrations with outer waters by B3LYP-D4 in C-PCM water, in PySCF, 14 runs (43 to 64 atoms): 1,061 to 4,096 s each on 32 vCPUs (AMD EPYC, Intel Xeon).", "relaxation with outer waters by B3LYP-D4 in C-PCM water, in PySCF, 3 runs (43 atoms): 378 to 845 s each on 16 vCPUs (AMD EPYC).", "def2-TZVPD single points in PySCF, in three functionals in SMD water, 3 runs (43 atoms): 897 to 1,159 s each on 8 vCPUs (AMD EPYC).", "a search by a learned potential (OrbMol-v2, with a cheap continuum and a closed-shell stand-in for the centre), with single points and forces by B3LYP-D4 in C-PCM water in PySCF (31 atoms): 1,253 s on 16 vCPUs (AMD EPYC).", "vibrations by B3LYP-D4 in C-PCM water, in PySCF (28 atoms): 1,118 s on 32 vCPUs (AMD EPYC).", "a search for forms with more bound waters by a learned potential (OrbMol-v2, with a cheap continuum), with single points by B3LYP-D4 in C-PCM water in PySCF (31 atoms): 113 s on 16 vCPUs (AMD EPYC).", "a search of outer waters by a learned potential (OrbMol-v2, with a cheap continuum), with a closed-shell stand-in for the centre, 3 runs (61 to 67 atoms): 2,018 to 2,472 s each on 32 vCPUs (AMD EPYC).", "def2-TZVPD single points in PySCF, in three functionals in SMD water (67 atoms): 1,622 s on 60 vCPUs (Intel Xeon)."]}